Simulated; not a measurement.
{"formula": "Ba2Mg4AgSn3", "space_group": "P-4m2", "property": "optical response and colour of a metal", "method": {"name": "r²SCAN", "program": "dft", "known_error": "In our tests on 21 metals, its reflectance near 633 nm missed the measured one by 4 percentage points in the median, but by 19 to 28 in copper, TiN and AuAl₂, and in an earlier test by 38 in VN."}, "notes": ["The spectrum is that of independent particles, without local fields or spin–orbit coupling. The free electrons' damping isn't calculated, but taken as 0.1 eV. The transitions between bands are smeared by 0.1 eV, and their lifetimes, which would smooth peaks and dips, are left out.", "A reflectance is a flat surface's at normal incidence, and the colour is that of its mirror reflection in daylight. They and ε are means over polarisations. The film is free-standing and has that mean ε, and the sunlight is AM1.5G. The sphere is far smaller than the wavelength, and a value for a range is a mean over photon energy. The dip is the lowest clear local minimum from 390 to 750 nm, and its place is only rough.", "The lowest plasmon is taken as the first energy at which ε₁ rises through zero with an ε₂ under 2, or under 5 if that zero is sharp. The strongest peak of energy loss can lie far higher. Over 8 eV ε₁ often grazes zero, so the plasmon can be many eV wide, and another zero could have counted. Its energy hasn't been tested against measurement."], "structure": {"cell": {"a": 4.929, "c": 11.8}, "sites": [["Ba", "2g", 0, 0.5, 0.2549], ["Mg", "1a", 0, 0, 0], ["Mg", "1b", 0.5, 0.5, 0], ["Mg", "2g", 0, 0.5, 0.6198], ["Ag", "1c", 0.5, 0.5, 0.5], ["Sn", "1d", 0, 0, 0.5], ["Sn", "2g", 0, 0.5, 0.8609]], "relaxed_in": "r²SCAN", "starting_structure": "a calculated one from the Alexandria database"}, "values": {"unscreened_plasma_energy_of_free_electrons_eV": 2.88, "least_unscreened_plasma_energy_over_polarisations_eV": 1.79, "polarisation_of_plasmon_and_onset": "across c", "lowest_plasmon_eV": 10.75, "interband_onset_eV": null, "reflectance_percent": {"450 nm": 51, "550 nm": 43, "633 nm": 43, "650 nm": 44}, "permittivity_at_633_nm": {"ε1": 5.4, "ε2": 15}, "dip_in_reflectance": {"wavelength_nm": 570, "reflectance_percent": 42}, "interband_ε2": {"0.5 eV": 19, "0.75 eV": 12, "1 eV": 20, "1.25 eV": 20, "1.5 eV": 19, "2 eV": 14, "3 eV": 18, "5 eV": 4.6}, "colour_CIELAB": {"L*": 72, "a*": 1, "b*": -7, "C*": 7}, "sunlight_absorbed_by_an_opaque_piece_percent": 51, "daylight_through_a_10_nm_film_percent": 29, "width_of_hyperbolic_range_eV": 0.14, "absorption_of_a_small_sphere_in_water_um2_per_um3": {"400 to 700 nm": 13, "700 to 1350 nm": 6.1}, "mean_interband_ε2_from_800_to_2500_nm": 17}, "ground_state": {"method": "r²SCAN", "program": "dft", "energy_above_hull_meV_per_atom": 52, "magnetic_order": "none"}, "notes_on_the_results": {"notes": ["The free electrons' plasma energy is 2.88 eV (3.3 across c and 1.8 along c). The plasmon is given for light polarised across c, where the crystal conducts best. That polarisation's ε₁ first rises through zero at 0.81 eV, but with an ε₂ of 12 that is too damped to count as a plasmon. The lowest zero that is sharp, or has little loss, is the plasmon at 10.75 eV.", "Up to 8 eV, the mean ε₂ of the transitions between bands has local peaks of 20 at 1.3 eV and 19 at 2.6 eV. For light polarised across c, the ε₂ of the transitions between bands is already over 1 at 0.3 eV, the lowest energy that is looked at, so no onset is given. A clear window, in which it stays under 1 just above the plasmon, is looked for only where the plasmon lies under 5 eV.", "At 633 nm, depending on the polarisation, it reflects 41% across c and 48% along c, a contrast of 7 points.", "The absorption of a small sphere of it in water has no strong, clear peak between 0.5 and 5 eV, but rises to 116 μm² per μm³ by 5 eV. The sphere's plasmon needs ε₁ near −3.5 and a small ε₂.", "From 0.47 eV to 0.61 eV the crystal is hyperbolic: ε₁ is negative for one polarisation and positive for another, and in both larger in size than ε₂. The loss matters least at 0.48 eV, where ε is −36 + 34i across c and 14 + 13i along c. Its lower end is set by the positive ε₁, and just beyond it ε is 12 + 13i along c. Its upper end is set by the negative ε₁, and just beyond it ε is −19 + 19i across c."]}, "run_times": {"this_property": ["r²SCAN single point with independent-particle optics (10 atoms, 200 k-points, 150 bands, k·p interpolation between the k-points): 2.3 min on 4 vCPUs (AMD EPYC)."]}}